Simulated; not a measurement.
{"formula": "Nb3V5", "space_group": "Cmmm", "property": "Bader charges", "method": {"name": "r²SCAN, with Bader's analysis of the density", "program": "our DFT code", "known_error": "In our tests on over 100 crystals, our DFT code's and VASP's mean charges of an element differed by 0.01 e in the median, and by about 0.3 e at most, in perchlorates, where our DFT code's match a calculation with all the electrons."}, "notes": ["Sites are numbered by element in the order of the structure's list, and are given only where an element's atoms differ by 0.05 e or more.", "A Bader charge is not an oxidation state: in a salt it's usually smaller, and in an alloy it also counts how the atoms share the space.", "Our own script averages the atoms' charges, and gives any maximum of the density on a bond between two like atoms of a non-metal or metalloid to those atoms.", "Electrons between the atoms, as in an electride, count as an atom's unless the density has a maximum there."], "caution": "The crystal's structure or ground state is in some doubt; see the notes after the results.", "structure": {"cell": {"a": 3.163, "b": 4.452, "c": 17.22}, "sites": [["Nb", "2a", 0, 0, 0], ["Nb", "4l", 0, 0.5, 0.1455], ["V", "2d", 0, 0, 0.5], ["V", "4k", 0, 0, 0.2759], ["V", "4l", 0, 0.5, 0.3875]], "relaxed_in": "r²SCAN", "starting_structure": "a calculated one from the Alexandria database"}, "values": {"mean_charges_e": {"Nb": -0.06, "V": 0.04}, "charges_of_unlike_sites_e": {"Nb1": -0.02, "Nb2": -0.08, "V1": 0.01, "V2": 0.08, "V3": 0.0}, "mean_basin_volumes_Å3": {"Nb": 17.7, "V": 13.6}}, "ground_state": {"method": "r²SCAN", "program": "our DFT code", "energy_above_hull_meV_per_atom": 86, "magnetic_order": "antiferromagnetic", "kind_of_order_is_decided_in_this_method": false}, "notes_on_the_results": {"notes": ["The remaining notes are on the crystal's structure and ground state.", "The magnetic order is undecided, since the lowest states are too close to rank with confidence. DFT often gives a metal weak moments that the real one lacks, so this one's may not be real."]}, "run_times": {"this_property": ["Our DFT code, r²SCAN single point with Bader charges (16 atoms, 384 k-points, spin-polarised): 2.5 min on 16 vCPUs (Intel Xeon)."]}}